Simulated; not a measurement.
{"formula": "Sc2VCo5B2", "space_group": "P4/mbm", "property": "magnetic moments under pressure", "method": {"name": "r²SCAN, from cells of slightly less and more volume with the shape and atoms relaxed, at 0 K", "program": "dft", "known_error": "In our tests of r²SCAN on three strongly magnetic metals, the net moment's fall with pressure was within 12% of the measured one in two of them, but three times too small in YFe₂, and in 29 crystals whose d ln m/d ln V was 1 or more, another meta-GGA found no magnetic order in half, and typically differed by a factor of two in the rest."}, "notes": ["The remaining notes are on the crystal's structure and ground state.", "r²SCAN puts the magnetic metals Cr, Fe and Co too low in energy beside many of their compounds, so one that has been made can seem unstable, most of all where that element is among its competing phases.", "r²SCAN can give a metal moments that are too large, or that the real one lacks, and can choose the wrong order."], "caution": "Some of these results are doubtful; see the notes after them.", "values": {"log_moment_slope_with_log_volume": 2.43, "hydrostatic_bulk_modulus_GPa": 197}, "structure": {"cell": {"a": 8.743, "c": 2.92}, "sites": [["Sc", "4g", 0.1766, 0.6766, 0], ["V", "2a", 0, 0, 0], ["Co", "2c", 0, 0.5, 0.5], ["Co", "8j", 0.0676, 0.22, 0.5], ["B", "4g", 0.3799, 0.8799, 0]], "relaxed_in": "r²SCAN", "starting_structure": "a calculated one from the Alexandria database"}, "ground_state": {"method": "r²SCAN", "program": "dft", "energy_above_hull_meV_per_atom": 45, "magnetic_order": "ferrimagnetic", "kind_of_order_is_decided_in_this_method": false}, "notes_on_the_results": {"notes": ["With 2% less and more volume (steps of 0.02 in ln V), and the shape and atoms relaxed, in the same magnetic order, the pressure changes by +4.12 and −3.76 GPa, which is a bulk modulus of 197 GPa. Each 1% of volume changes a by 0.33% and c by 0.33%.", "The integral of the spin density's size, which is 0.49 μB per atom, changes by −4.75% when squeezed and by +4.97% when stretched, so d ln m/d ln V is 2.43. The net moment changes by −0.011 and +0.014 μB per formula unit.", "Its elastic constants didn't settle whether the structure is mechanically stable, and these results are for it with its symmetry kept.", "The remaining notes are on the crystal's structure and ground state.", "The magnetic order is undecided, since the lowest states are too close to rank with confidence."]}, "run_times": {"this_property": ["r²SCAN relaxation in a fixed cell, 5 runs (20 atoms, 384 k-points, spin-polarised): from 40 s (1 step) to 78 s (4 steps) on 16 vCPUs (Intel Xeon), summing to 5.0 min."]}}